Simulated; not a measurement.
{"formula": "CuAuAl2Te4", "space_group": "I-4", "property": "infrared spectrum", "method": {"name": "r²SCAN+rVV10, from the harmonic vibrations at Γ and the Born charges, with the response to a field in r²SCAN", "program": "dft", "known_error": "In our tests of r²SCAN on 200 measured infrared and Raman lines of 41 crystals, half of the frequencies were within 1.6% and nine in ten within 7%, soft ones worst, but no intensity was compared with a measurement."}, "notes": ["By symmetry, the optical modes are 3A, seen in Raman spectra alone; and 6B + 6E, seen in both Raman and infrared spectra.", "Only a few kinds of bond are examined in naming a mode's motion, so it may also stretch others.", "The lines are at their harmonic, transverse frequencies. Stability away from Γ wasn't calculated. Intensities are areas, averaged over directions and for a mole of the formula as it's written. A relative one has the largest as 100, and is null where symmetry forbids the line. Brackets give the direction of the field that is absorbed. Only the main shares of the kinetic energy are given.", "The values leave out spin–orbit coupling.", "The remaining notes are on the crystal's structure and ground state.", "r²SCAN+rVV10 puts Cu's and Ag's filled d levels too high, so such a compound's gap is typically 0.6 to 1.1 eV too narrow, and can close.", "With spin–orbit coupling a gap in r²SCAN+rVV10 is usually too narrow, so it needn't be nearer the real one than the gap without."], "structure": {"cell": {"a": 6.12, "c": 12.072}, "sites": [["Cu", "2a", 0, 0, 0], ["Au", "2c", 0, 0.5, 0.25], ["Al", "2b", 0, 0, 0.5], ["Al", "2d", 0, 0.5, 0.75], ["Te", "8g", 0.2388, 0.2521, 0.88]], "relaxed_in": "r²SCAN+rVV10", "starting_structure": "a calculated one from the Open Quantum Materials Database"}, "values": {"infrared_active_lines": 12, "strongest_line_cm-1": 313, "its_intensity_km_per_mol": 742, "total_intensity_km_per_mol": 1662, "highest_polar_longitudinal_frequency_cm-1": 329, "lines": [{"frequency_cm-1": 34, "symmetry": "E (⊥ c)", "relative_intensity": 0, "raman_active": true, "kinetic_energy": "Au 48%, Te 38%"}, {"frequency_cm-1": 48, "symmetry": "B (∥ c)", "relative_intensity": 0, "raman_active": true, "kinetic_energy": "Au 57%, Te 35%"}, {"frequency_cm-1": 77, "symmetry": "B (∥ c)", "relative_intensity": 0, "raman_active": true, "kinetic_energy": "Te 55%, Cu 35%"}, {"frequency_cm-1": 79, "symmetry": "E (⊥ c)", "relative_intensity": 0, "raman_active": true, "kinetic_energy": "Te 71%"}, {"frequency_cm-1": 120, "symmetry": "E (⊥ c)", "relative_intensity": 4, "raman_active": true, "kinetic_energy": "Te 61%, Au 24%"}, {"frequency_cm-1": 136, "symmetry": "A", "relative_intensity": null, "raman_active": true, "kinetic_energy": "Te 100%"}, {"frequency_cm-1": 136, "symmetry": "B (∥ c)", "relative_intensity": 2, "raman_active": true, "kinetic_energy": "Te 78%, Au 17%"}, {"frequency_cm-1": 141, "symmetry": "A", "relative_intensity": null, "raman_active": true, "kinetic_energy": "Te 100%"}, {"frequency_cm-1": 150, "symmetry": "A", "relative_intensity": null, "raman_active": true, "kinetic_energy": "Te 100%"}, {"frequency_cm-1": 162, "symmetry": "E (⊥ c)", "relative_intensity": 4, "raman_active": true, "kinetic_energy": "Cu 55%, Te 43%", "motion": "stretches Cu–Te"}, {"frequency_cm-1": 163, "symmetry": "B (∥ c)", "relative_intensity": 3, "raman_active": true, "kinetic_energy": "Cu 55%, Te 44%", "motion": "stretches Cu–Te"}, {"frequency_cm-1": 286, "symmetry": "B (∥ c)", "relative_intensity": 65, "raman_active": true, "kinetic_energy": "Al 82%, Te 18%", "motion": "stretches Al–Te"}, {"frequency_cm-1": 293, "symmetry": "E (⊥ c)", "relative_intensity": 36, "raman_active": true, "kinetic_energy": "Al 84%, Te 16%", "motion": "stretches Al–Te"}, {"frequency_cm-1": 313, "symmetry": "E (⊥ c)", "relative_intensity": 100, "raman_active": true, "kinetic_energy": "Al 91%", "motion": "stretches Al–Te"}, {"frequency_cm-1": 325, "symmetry": "B (∥ c)", "relative_intensity": 9, "raman_active": true, "kinetic_energy": "Al 91%", "motion": "stretches Al–Te"}]}, "ground_state": {"method": "r²SCAN+rVV10", "program": "dft", "energy_above_hull_meV_per_atom": 24, "magnetic_order": "none"}, "notes_on_the_results": {"notes": ["The Born charges, as means over directions and each element's atoms, are 0.85 for Cu, 1.28 for Au, 2.44 for Al and −1.75 for Te. A line's dipole needn't follow from the mean Born charges, since their principal values run from −2.44 to −1.18 for Te."]}, "run_times": {"this_property": ["r²SCAN+rVV10 finite-difference Γ-point phonons with their ground state (8 atoms, 5×5×5 k-mesh): 55 s on 16 vCPUs (AMD EPYC).", "r²SCAN DFPT permittivity and Born charges with their ground state (8 atoms, 5×5×5 k-mesh, 7×7×7 k-mesh for the density and further k-points of its own for the field's response): 60 s on 16 vCPUs (AMD EPYC).", "Together these used 31 vCPU-minutes."]}}